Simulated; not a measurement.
{"formula": "Sr3(BO3)2", "space_group": "R-3c", "property": "Seebeck coefficient against doping and temperature", "of": {"carriers": "holes"}, "method": {"name": "Boltzmann equation at a constant relaxation time, on r²SCAN's bands with spin–orbit coupling", "program": "The DFT code and BoltzTraP2 26.3.1"}, "notes": ["BoltzTraP2 interpolated the bands from 83 k-points that symmetry leaves distinct, and misses further points near the edges by about 1 meV.", "Each mass is that of one parabolic band with as many holes and the same conductivity or Seebeck coefficient.", "The values without an axis are for grains of all orientations side by side.", "While one sign of carrier conducts, the coefficient depends on how the relaxation time changes with energy, and not on its length. The second set of values has scattering in proportion to the density of states, which in doped crystals missed measurements by more, nearly always falling short, and sometimes had the wrong sign.", "Doping only moves the Fermi level in the static crystal's bands, which is crude at 10²¹ per cm³. Phonon drag and polarons are left out, and whether the crystal can be so doped or so heated isn't calculated.", "The remaining notes are on the crystal's structure and ground state.", "The gap in r²SCAN is typically 20 to 30% too narrow, by our tests."], "caution": "Some of these results are doubtful; see the notes after them.", "values": {"net_doping_per_cm3": [1e+18, 1e+19, 1e+20, 1e+21], "seebeck_coefficient_microvolt_per_K": {"300 K": [706, 508, 311, 130], "600 K": [774, 576, 378, 182], "900 K": [804, 606, 408, 209]}, "seebeck_coefficient_with_scattering_by_density_of_states_microvolt_per_K": {"300 K": [659, 461, 266, 93], "600 K": [736, 537, 339, 146], "900 K": [772, 574, 376, 178]}, "seebeck_coefficient_by_axis_microvolt_per_K": {"a": {"300 K": [705, 507, 310, 128], "600 K": [772, 573, 375, 178], "900 K": [800, 602, 404, 204]}, "c": {"300 K": [724, 526, 332, 164], "600 K": [813, 614, 416, 221], "900 K": [848, 650, 452, 254]}}, "conductivity_over_relaxation_time_1e18_per_ohm_m_s": {"300 K": [0.01, 0.1, 0.99, 9.1], "600 K": [0.0081, 0.08, 0.8, 7.4], "900 K": [0.0062, 0.062, 0.61, 5.7]}, "conductivity_over_relaxation_time_by_axis_1e18_per_ohm_m_s": {"a": {"300 K": [0.014, 0.14, 1.4, 13], "600 K": [0.011, 0.11, 1.1, 10], "900 K": [0.0085, 0.085, 0.84, 7.8]}, "c": {"300 K": [0.0017, 0.017, 0.17, 1.7], "600 K": [0.0017, 0.017, 0.17, 1.7], "900 K": [0.0016, 0.016, 0.16, 1.6]}}, "fermi_level_below_the_valence_band_top_eV": {"300 K": [-0.15, -0.09, -0.03, 0.05], "600 K": [-0.36, -0.24, -0.12, 0.02], "900 K": [-0.59, -0.41, -0.23, -0.04]}, "conductivity_mass_in_electron_masses": {"300 K": [2.8, 2.8, 2.8, 3.1], "600 K": [3.5, 3.5, 3.5, 3.8], "900 K": [4.6, 4.6, 4.6, 5.0]}, "seebeck_mass_in_electron_masses": {"300 K": [5.2, 5.2, 5.2, 5.0], "600 K": [4.4, 4.4, 4.4, 4.1], "900 K": [3.7, 3.7, 3.7, 3.4]}, "highest_power_factor_over_relaxation_time_1e10_W_per_m_K2_s": {"300 K": 16, "600 K": 24, "900 K": 25}, "doping_at_that_power_factor_per_cm3": {"300 K": 7e+20, "600 K": 1e+21, "900 K": 1e+21}, "seebeck_coefficient_at_that_power_factor_microvolt_per_K": {"300 K": 157, "600 K": 185, "900 K": 209}, "gap_of_these_bands_eV": 5.19}, "structure": {"cell": {"a": 9.055, "c": 12.534}, "sites": [["Sr", "18e", 0.3547, 0, 0.25], ["B", "12c", 0, 0, 0.1156], ["O", "36f", 0.01, 0.1581, 0.3857]], "relaxed_in": "r²SCAN", "starting_structure": "a measured one from the Crystallography Open Database"}, "ground_state": {"method": "r²SCAN", "program": "dft", "energy_above_hull_meV_per_atom": 0, "magnetic_order": "none"}, "notes_on_the_results": {"notes": ["The bands have a gap of 5.19 eV, against a gap of 5.19 eV without spin–orbit coupling.", "Within 0.3 eV of their top, the valence bands have maxima at a point near k = (0, 0, 0.9) (2 valleys). Here k is in the reciprocal axes of the conventional cell. Valleys with a barrier of under 15 meV between them count as one.", "The highest power factor is sought among the dopings of 10¹⁷ to 10²¹ per cm³ that give the coefficient the carriers' own sign, and leave the Fermi level within 0.5 eV of the gap. At 900 K it is still rising at one of those limits."], "on_the_method": {"known_error": "In our only tests with gaps over 1 eV in r²SCAN, on three oxides and TiCoSb, whose gaps reach 2.2 eV, it fell short of all 14 measured coefficients, typically by a third."}}, "run_times": {"this_property": ["r²SCAN+SOC single point with band energies, 3 runs (22 atoms, 32 k-points): from 14 s (bands at 22 k-points) to 35 s (bands at 70 k-points) on 16 vCPUs (AMD EPYC), summing to 70 s.", "BoltzTraP2, band interpolation and Boltzmann transport (22 atoms, 19 bands, 83 irreducible k-points): 6 s on 4 vCPUs (AMD EPYC).", "BoltzTraP2, band interpolation and search for valleys (22 atoms, 19 bands, 83 irreducible k-points): 3 s on 4 vCPUs (AMD EPYC).", "Together these used 19 vCPU-minutes."]}}